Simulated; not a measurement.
{"series": "Si adatoms on faces of Cu", "what_changes": "the face", "about": "These values are gathered from the members' own records, and the series may have further members that aren't given here. A pair of members is compared in the methods that have both. The methods disagree on it if two put it in opposite orders, each by more than any stated margin, and it's otherwise too close to tell if one is within that margin. Signs are counted likewise. A percentage is null where the mean size is within the margin. Agreement between methods doesn't show that they're right.", "quantities": [{"quantity": "barrier for hopping, in the easiest direction, in eV", "methods_and_checks": ["Plane-wave PAW in the DFT code. Sites and paths were searched on a learned potential that was corrected to each member's first method, and were converged in every semilocal one, while any hybrid's values are single points. A barrier for hopping is the highest saddle on the lowest route that was found from the adatom's lowest site to a copy of it, less that site's energy. On flat faces, mostly of metals, r²SCAN+rVV10's barriers have a median error of 26% against 87 measurements, which misses our mark of 20%."], "members": [{"member": "Cu(100)", "r²SCAN+rVV10": 0.956, "PBEsol": 0.948, "RPBE": 0.868}, {"member": "Cu(110)", "r²SCAN+rVV10": 0.333, "PBEsol": 0.332, "RPBE": 0.315}, {"member": "Cu(111)", "r²SCAN+rVV10": 0.061, "PBEsol": 0.06, "RPBE": 0.056}], "agreement": {"margin": 0.02, "all methods": {"on_each_member's_sign": {"agree": 3, "disagree": 0}, "on_each_pair's_order": {"agree": 3, "disagree": 0}}, "PBEsol against r²SCAN+rVV10": {"on_each_member's_sign": {"agree": 3, "disagree": 0}, "on_each_pair's_order": {"agree": 3, "disagree": 0}, "mean_difference": -0.00333, "mean_absolute_difference_as_percent_of_the_mean_size": 0.7, "mean_absolute_difference_in_changes_between_members_as_percent_of_their_mean_size": 0.8}, "RPBE against r²SCAN+rVV10": {"on_each_member's_sign": {"agree": 3, "disagree": 0}, "on_each_pair's_order": {"agree": 3, "disagree": 0}, "mean_difference": -0.037, "mean_absolute_difference_as_percent_of_the_mean_size": 8.2, "mean_absolute_difference_in_changes_between_members_as_percent_of_their_mean_size": 9.3}}}, {"quantity": "barrier for exchange with a surface atom, in eV", "methods_and_checks": ["Plane-wave PAW in the DFT code. Sites and paths were searched on a learned potential that was corrected to each member's first method, and were converged in every semilocal one, while any hybrid's values are single points. In an exchange the adatom takes a surface atom's place, and that atom becomes the adatom. On flat faces, mostly of metals, r²SCAN+rVV10's barriers have a median error of 26% against 87 measurements, which misses our mark of 20%."], "members": [{"member": "Cu(100)", "r²SCAN+rVV10": 0.657, "PBEsol": 0.622, "RPBE": 0.494}, {"member": "Cu(110)", "r²SCAN+rVV10": 0.332, "PBEsol": 0.321, "RPBE": 0.279}], "agreement": {"margin": 0.02, "all methods": {"on_each_member's_sign": {"agree": 2, "disagree": 0}, "on_each_pair's_order": {"agree": 1, "disagree": 0}}, "PBEsol against r²SCAN+rVV10": {"on_each_member's_sign": {"agree": 2, "disagree": 0}, "on_each_pair's_order": {"agree": 1, "disagree": 0}, "mean_difference": -0.023, "mean_absolute_difference_as_percent_of_the_mean_size": 4.7, "mean_absolute_difference_in_changes_between_members_as_percent_of_their_mean_size": 7.4}, "RPBE against r²SCAN+rVV10": {"on_each_member's_sign": {"agree": 2, "disagree": 0}, "on_each_pair's_order": {"agree": 1, "disagree": 0}, "mean_difference": -0.108, "mean_absolute_difference_as_percent_of_the_mean_size": 21.8, "mean_absolute_difference_in_changes_between_members_as_percent_of_their_mean_size": 33.8}}}, {"quantity": "adsorption energy, in eV", "methods_and_checks": ["Plane-wave PAW in the DFT code. Sites and paths were searched on a learned potential that was corrected to each member's first method, and were converged in every semilocal one, while any hybrid's values are single points. An adsorption energy is from the clean slab and the free atom, and is negative where the atom binds. Against 26 measured adsorption energies of metal atoms, nearly all on metals, r²SCAN+rVV10's median error is 26% (0.53 eV; always guessing the measured median gives 15%), and it binds too strongly in 21. That misses our mark of 10%."], "members": [{"member": "Cu(100)", "r²SCAN+rVV10": -4.959, "PBEsol": -5.144, "RPBE": -4.205}, {"member": "Cu(110)", "r²SCAN+rVV10": -5.287, "PBEsol": -5.479, "RPBE": -4.485}, {"member": "Cu(111)", "r²SCAN+rVV10": -4.114, "PBEsol": -4.309, "RPBE": -3.463}], "agreement": {"margin": 0.02, "all methods": {"on_each_member's_sign": {"agree": 3, "disagree": 0}, "on_each_pair's_order": {"agree": 3, "disagree": 0}}, "PBEsol against r²SCAN+rVV10": {"on_each_member's_sign": {"agree": 3, "disagree": 0}, "on_each_pair's_order": {"agree": 3, "disagree": 0}, "mean_difference": -0.191, "mean_absolute_difference_as_percent_of_the_mean_size": 4.0, "mean_absolute_difference_in_changes_between_members_as_percent_of_their_mean_size": 0.9}, "RPBE against r²SCAN+rVV10": {"on_each_member's_sign": {"agree": 3, "disagree": 0}, "on_each_pair's_order": {"agree": 3, "disagree": 0}, "mean_difference": 0.736, "mean_absolute_difference_as_percent_of_the_mean_size": 15.4, "mean_absolute_difference_in_changes_between_members_as_percent_of_their_mean_size": 12.9}}}]}